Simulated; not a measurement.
{"title": "Selective deposition: the packing of a layer of Si(nBu)(OH)₃ [butyltrihydroxysilane] on amorphous Si₃N₄ with 4.3 NH₂ and 4.3 NH per nm²", "series": [{"series": "Selective deposition: a layer of Si(nBu)(OH)₃ [butyltrihydroxysilane] on each surface", "what_changes": "the surface"}, {"series": "Selective deposition: a layer of each inhibitor on amorphous Si₃N₄ with 4.3 NH₂ and 4.3 NH per nm²", "what_changes": "the inhibitor"}], "layer": "a layer of SiC₄H₁₁O₃ from Si(nBu)(OH)₃, held by O–Si bonds, in place of some of the face's NH₂", "equation": "Si(nBu)(OH)₃ + NH₂* → SiC₄H₁₁O₃* + NH₃", "notation": "A star marks what is bound to the surface.", "method": {"slab": "The slab was cut from a glass that learned NEP potentials quenched from the melt, and that r²SCAN+rVV10 relaxed to zero stress. Its lower part is held, and the cut bonds there are capped with H. The learned PET-MAD-S 1.6 annealed both the glass and the slab's top, and r²SCAN+rVV10 then chose among several forms. For this record DFT relaxed all but the 39 held atoms of the slab's 105 (Si₃₁N₄₆H₂₈), in a periodic cell of 10.73 by 10.87 Å at 87° (1.16 nm²) that is 32.5 Å high.", "dft": "Plane-wave PAW DFT, with a cutoff of 540 eV (around which the plane waves fade out), the Γ point alone, Gaussian smearing of 0.01 eV and a dipole correction. Each gas is one molecule in a box, at the same cutoff. Structures were converged on r²SCAN+rVV10's own forces, nearly always to 0.04 eV/Å, and to 0.1 unless a doubt says otherwise, by our optimiser, in which a learned potential only chooses the next point. Each energy is then a single point with a search for lower electronic states, magnetic ones included. The values in HSE06-D3(BJ), optB88-vdW, rev-vdW-DF2 and ωB97M-V are such single points on r²SCAN+rVV10's structures, and not those methods' own minima or saddles.", "form": "Its form is the product of a first reaction on the clean face: condensation of its O–H with the face's N–H group. Our rule on r²SCAN+rVV10's rates picked it as the likeliest to last, of the forms that were calculated.", "search": "Molecules were added one at a time, from 405 starts in all, which the potential PET-MAD (PET-MAD-S 1.6, learned from r²SCAN without spin), with D3(BJ) added, relaxed and ranked. In that search each took the lowest site that was left, and the earlier ones kept theirs, though DFT may have preferred other sites at each coverage. The best were also annealed from 450 K with a second learned potential. At each listed coverage DFT took a few steps from the best few of each search, and relaxed the lowest. A lower packing may exist.", "lower_forms": "In r²SCAN+rVV10, the search for a precursor's reactions on this layer found the cell with 4 molecules 0.08 eV lower and the layer with a hole 0.28 eV lower. DFT relaxed each such form, in which molecules or protons have moved. The energies below are the lowest forms', but the structures, their other properties and the run times are the first search's."}, "known_errors": ["This method's transition states missed our check against measurements: r²SCAN+rVV10 put 18 of 19, mostly of small molecules on silicon and metals, lower against the gas than experiments do, and was off by 0.38 eV on average (76% of their mean size, or 3.7 decades in a rate at 250 °C), and rev-vdW-DF2 by 0.30 eV (59%). A second check judged r²SCAN+rVV10's mean errors by pass marks that we fixed beforehand. Its measurements are mostly of small molecules, and its desorptions mostly of weakly bound ones, near 200 K. The 55 free-energy barriers to desorption from metals were 22% off, mostly too high, which passes, but is no better than guessing one value for all (rev-vdW-DF2 was 30% off, mostly too low, and misses). Without Au and Ag r²SCAN+rVV10's error is 32%, which would miss. The 31 on bare oxides and graphite were 18% off, which passes (rev-vdW-DF2 was 29% off, and misses). The 20 prefactors of desorption were 1.5 decades off, mostly too high, which only just passes, but is no better than guessing one value for all. The 16 free-energy barriers to a first reaction on metals were 26% off, mostly too low, which misses (rev-vdW-DF2 was 26% off, mostly too low, and misses). The 14 free-energy barriers to a layer's decomposition on metals were 51% off, mostly too high, which misses, and is no better than guessing one value for all (rev-vdW-DF2 was 50% off, and misses). The worst was four times too high, in a perfect layer that left its fragments no free site, and 3 more layers gave no value. The 10 chances that a precursor reacts at a collision were 4.2 decades off, too high in 8, which misses, and is no better than guessing one value for all (rev-vdW-DF2 was 4.0 decades off, too high in 8, and misses). About half of those references are our estimates from the dose that saturates a face, whereas the calculation is for its best site. The 12 chances that H₂ or CH₄ reacts at a collision with a metal were 1.6 decades off, too high in 12, which passes (rev-vdW-DF2 was 1.0 decades off, too high in 10, and passes). The 43 full layers' densities were 27% off, which misses. On metals the outcome was right for 42 of 43 molecules that react on heating, and 18 of 27 that leave whole, which misses. Another 5 of its slowest cases hadn't ended. No rate was checked for a precursor of Mo, Ru or Hf, on a native oxide, or for any precursor on a layer.", "Of 30 random early layers that were searched again, twice as hard and from another seed, 28 (nine on conductors) were compared in r²SCAN+rVV10, as the other two had since been given another form. The full layer's count changed in 10 (36%), by one molecule in seven and by two in three, so its density is rough. At the same coverage the mean energy of adding moved by 0.05 eV on average (4% of its mean size), either way. The first molecule's moved by over 0.1 eV in five, and by 0.69 eV (32%) at most.", "This is one patch of 1.2 nm² of one glass, whose sites differ from each other and from other patches'. Its top has tetrahedra that share an edge, which may be unusually reactive.", "Every molecule takes one form, that of the first on the clean face, and counts only if it lies about as close to the face as that. Later reactions, such as further bonds to the face or cross-links, are left out, as are the barriers to adding each molecule. The cell holds a whole number of molecules, so the density comes in steps of 0.86 per nm². A real layer has disorder and gaps that so small a cell can't show.", "Energies are electronic ones, extrapolated to no smearing, with no zero-point, thermal or entropy terms and no spin–orbit coupling. They hold for this slab and coverage, and the slab's size wasn't varied for this case.", "These are calculated steps on ideal slabs, and no forecast of whether or where a film grows, even where the methods agree. A rule that we built on such steps called 22 of 50 published cases of selective deposition rightly (44%), where always saying “no selectivity” gets 25.", "The Si₃N₄ slab isn't in its lowest form. The values here count from the slab as it was prepared, unless they say otherwise."], "coverages": {"about": "An energy of adding is the equation's, for each molecule that was added since the row before, and is negative where that is favourable. Heights are those of each molecule's top atom above the clean face's four highest heavy atoms. The hidden share and the widest opening (a circle's diameter) are of the molecules' van der Waals spheres, seen from straight above. The spacing is the mean distance to the nearest molecule's foot. Charges are Bader's, for each molecule's largest fragment. All but the energies are r²SCAN+rVV10's.", "in_order": [{"molecules": 0, "per_nm2": 0.0, "protons_on_the_face": {"N–H": 15}, "dipole_e_Å": 0.48, "levels_from_the_vacuum_eV": {"highest_filled": -4.53, "lowest_empty": -0.76}}, {"molecules": 1, "per_nm2": 0.9, "energy_of_adding_eV": {"r²SCAN+rVV10": -1.64, "rev-vdW-DF2": -1.54, "optB88-vdW": -1.74, "HSE06-D3(BJ)": -1.75, "ωB97M-V": -1.65}, "bonds_to_the_face": {"O–Si": {"for_each_molecule": 1.0, "mean_Å": 1.65}}, "hydrogen_bonds": {"the face's N–H to its O": {"for_each_molecule": 1.0, "mean_Å": 2.13}, "its O–H to the face's N": {"for_each_molecule": 2.0, "mean_Å": 1.96}}, "heights_Å": [3.9], "spacing_Å": 10.7, "hidden_share": 0.34, "widest_opening_Å": 6.2, "charge_e": -0.92, "protons_on_the_face": {"N–H": 13}, "dipole_e_Å": 0.13, "levels_from_the_vacuum_eV": {"highest_filled": -5.06, "lowest_empty": -1.01}}, {"molecules": 2, "per_nm2": 1.7, "bonds_to_the_face": {"O–Si": {"for_each_molecule": 1.0, "mean_Å": 1.64}}, "hydrogen_bonds": {"the face's N–H to its O": {"for_each_molecule": 0.5, "mean_Å": 2.26}, "its O–H to the face's N": {"for_each_molecule": 1.0, "mean_Å": 1.88}}, "heights_Å": [3.7, 4.0], "spacing_Å": 3.1, "hidden_share": 0.7, "widest_opening_Å": 3.4, "charge_e": -0.9, "protons_on_the_face": {"N–H": 11}, "dipole_e_Å": 0.11, "levels_from_the_vacuum_eV": {"highest_filled": -5.09, "lowest_empty": -0.96}}, {"molecules": 3, "per_nm2": 2.6, "bonds_to_the_face": {"O–Si": {"for_each_molecule": 1.0, "mean_Å": 1.63}}, "hydrogen_bonds": {"the face's N–H to its O": {"for_each_molecule": 0.7, "mean_Å": 2.12}, "its O–H to the face's N": {"for_each_molecule": 0.7, "mean_Å": 1.84}}, "heights_Å": [4.2, 5.4, 5.7], "spacing_Å": 4.0, "hidden_share": 0.88, "widest_opening_Å": 2.1, "charge_e": -0.88, "protons_on_the_face": {"N–H": 9}, "dipole_e_Å": -0.17, "levels_from_the_vacuum_eV": {"highest_filled": -5.57, "lowest_empty": -1.4}}, {"molecules": 4, "per_nm2": 3.4, "is": "the full layer", "bonds_to_the_face": {"O–Si": {"for_each_molecule": 1.0, "mean_Å": 1.63}}, "hydrogen_bonds": {"the face's N–H to its O": {"for_each_molecule": 0.8, "mean_Å": 2.15}, "its O–H to the face's N": {"for_each_molecule": 0.8, "mean_Å": 1.95}}, "heights_Å": [5.8, 6.3, 6.5, 6.6], "spacing_Å": 4.2, "hidden_share": 0.95, "widest_opening_Å": 1.1, "charge_e": -0.87, "protons_on_the_face": {"N–H": 7}, "dipole_e_Å": -0.26, "levels_from_the_vacuum_eV": {"highest_filled": -5.67, "lowest_empty": -1.53}}, {"molecules": 5, "per_nm2": 4.3, "is": "one more than the full layer", "bonds_to_the_face": {"O–Si": {"for_each_molecule": 1.0, "mean_Å": 1.64}}, "hydrogen_bonds": {"the face's N–H to its O": {"for_each_molecule": 0.8, "mean_Å": 2.11}, "its O–H to the face's N": {"for_each_molecule": 0.4, "mean_Å": 1.74}}, "heights_Å": [5.4, 6.5, 7.0, 7.2, 7.9], "spacing_Å": 3.5, "hidden_share": 0.98, "widest_opening_Å": 0.7, "charge_e": -0.86, "protons_on_the_face": {"N–H": 5}, "dipole_e_Å": -0.21, "levels_from_the_vacuum_eV": {"highest_filled": -5.61, "lowest_empty": -1.52}}]}, "full_layer": {"criterion": "By our own criterion the layer is full once further molecules would each gain over 0.5 eV less than the first, on average. That is the least limit that we use.", "molecules": 4, "per_nm2": 3.4, "count_by_each_method_among_the_listed_coverages": {"r²SCAN+rVV10": 4, "rev-vdW-DF2": 4, "optB88-vdW": 4, "HSE06-D3(BJ)": 4, "ωB97M-V": 4}}, "values": [{"quantity": "the energy of adding the first molecule", "eV": {"r²SCAN+rVV10": -1.64, "rev-vdW-DF2": -1.54, "optB88-vdW": -1.74, "HSE06-D3(BJ)": -1.75, "ωB97M-V": -1.65}, "agreement": "The slab's 5 methods with dispersion agree on the sign, and span 0.21 eV, or 13% of r²SCAN+rVV10's value."}, {"quantity": "the mean energy of adding a molecule, up to the full layer", "eV": {"r²SCAN+rVV10": -1.54, "rev-vdW-DF2": -1.45, "optB88-vdW": -1.68, "HSE06-D3(BJ)": -1.61, "ωB97M-V": -1.57}, "agreement": "The slab's 5 methods with dispersion agree on the sign, and span 0.23 eV, or 15% of r²SCAN+rVV10's value."}], "structure": {"about": "The full layer as r²SCAN+rVV10 relaxed it, in Å, without the hydrogens on carbon. The vacuum lies along +z.", "cell_in_the_plane": [[10.73, 0.0], [0.59, 10.85]], "molecules": ["Si 2.27 5.35 15.09; C 1.94 8.86 19.18; C 1.15 7.92 18.28; C 2.02 7.27 17.21; C 1.24 6.27 16.34; O 3.52 6.22 14.48; H 3.34 6.82 13.73; O 1.29 4.91 13.85; O 2.89 4.09 15.89; H 3.30 3.33 15.46", "Si 0.51 0.75 16.06; C 1.52 4.31 19.93; C 0.42 3.49 19.26; C 0.98 2.53 18.22; C -0.10 1.71 17.50; O 1.99 0.09 16.36; H 2.45 -0.10 15.53; O 0.75 1.73 14.74; O -0.59 -0.40 15.67; H -0.26 -1.04 14.97", "Si 7.31 8.31 15.50; C 5.87 9.93 19.83; C 5.92 8.95 18.67; C 5.53 9.62 17.35; C 5.61 8.71 16.12; O 8.15 9.73 15.45; H 9.11 9.84 15.65; O 7.15 7.71 13.98; O 8.22 7.30 16.40; H 7.81 6.49 16.71", "Si 5.99 2.48 15.41; C 5.63 5.35 19.93; C 6.15 5.32 18.50; C 5.77 4.05 17.75; C 6.16 4.10 16.27; O 7.11 1.51 16.07; H 7.15 0.55 15.89; O 6.26 2.69 13.81; O 4.47 1.82 15.47; H 4.15 1.41 16.28"], "atoms_of_the_face_that_they_are_bonded_to": "Si 6.43 1.73 12.51; Si 1.41 4.24 12.36; Si 7.93 7.54 12.57; Si 1.23 1.41 13.23"}, "run_times": ["search for a layer's packing with the learned potential PET-MAD and D3(BJ), 6 runs (124 to 219 atoms): 2 to 720 s each on 32 vCPUs (AMD EPYC, Intel Xeon).", "r²SCAN+rVV10 relaxation, with the learned potential PET-MAD choosing the steps, 3 runs (105 to 153 atoms): 15 to 86 s each on 16 vCPUs (AMD EPYC).", "r²SCAN+rVV10 single point, with a search for lower electronic states, 8 runs (105 to 185 atoms): 49 to 177 s each on 16 vCPUs (AMD EPYC, Intel Xeon).", "anneals by molecular dynamics, and relaxations with a learned potential, and not DFT, 5 runs (121 to 185 atoms): 56 to 240 s each on one shared H100.", "r²SCAN+rVV10 start of a relaxation, with the learned potential PET-MAD choosing the steps, 25 runs (121 to 185 atoms): 35 to 212 s each on 16 vCPUs (AMD EPYC, Intel Xeon).", "r²SCAN+rVV10 relaxation of a molecule in the DFT code, with the learned potential PET-MAD choosing the steps, 2 runs (4 to 20 atoms): 45 to 125 s each on 8 vCPUs (Intel Xeon).", "r²SCAN+rVV10 single point of a molecule in the DFT code, with a search for lower electronic states, 2 runs (4 to 20 atoms): 32 to 53 s each on 8 vCPUs (AMD EPYC, Intel Xeon).", "search for a layer's weakest molecule with the learned potential PET-MAD and D3(BJ) (181 atoms): 152 s on 16 vCPUs (AMD EPYC).", "rev-vdW-DF2 single point, with a search for lower electronic states, 7 runs (105 to 185 atoms): 25 to 137 s each on 16 vCPUs (AMD EPYC, Intel Xeon).", "optB88-vdW single point, with a search for lower electronic states, 7 runs (105 to 185 atoms): 37 to 132 s each on 16 vCPUs (AMD EPYC, Intel Xeon).", "HSE06-D3(BJ) single point, with a search for lower electronic states, 7 runs (105 to 185 atoms): 153 to 428 s each on 16 vCPUs (AMD EPYC, Intel Xeon).", "ωB97M-V single point, with a search for lower electronic states, 7 runs (105 to 185 atoms): 455 to 1,646 s each on 16 vCPUs (AMD EPYC, Intel Xeon).", "rev-vdW-DF2 single point of a molecule in the DFT code, with a search for lower electronic states, 2 runs (4 to 20 atoms): 23 to 62 s each on 8 vCPUs (Intel Xeon).", "optB88-vdW single point of a molecule in the DFT code, with a search for lower electronic states, 2 runs (4 to 20 atoms): 23 to 60 s each on 8 vCPUs (Intel Xeon).", "HSE06-D3(BJ) single point of a molecule in the DFT code, with a search for lower electronic states (20 atoms): 31 s on 16 vCPUs (AMD EPYC).", "ωB97M-V single point of a molecule in the DFT code, with a search for lower electronic states (20 atoms): 107 s on 16 vCPUs (Intel Xeon).", "HSE06-D3(BJ) single point of a molecule in the DFT code, with a search for lower electronic states (4 atoms): 25 s on 8 vCPUs (Intel Xeon).", "ωB97M-V single point of a molecule in the DFT code, with a search for lower electronic states (4 atoms): 67 s on 8 vCPUs (Intel Xeon)."]}